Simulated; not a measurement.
{"formula": "FeIrCuGa", "space_group": "F-43m", "property": "orbital make-up of the electronic states", "method": {"name": "r²SCAN, with Löwdin's projections of the states", "program": "our DFT code", "known_error": "In our tests on 61 crystals, our DFT code and VASP agreed within 0.05 eV on a centre and 1 point on a share nine times in ten, but another choice of orbitals often changes a share by 10 to 60% of itself, and typically moves a centre by 0.1 eV, or by 0.3 for an early metal's d and 0.7 for a metal's p."}, "notes": ["Our DFT code projects the states on free atoms' orbitals, made orthogonal by Löwdin's method, and our own script averages over energy, so counts and shares are approximate.", "A shell's centre is the mean energy of the middle 80% of its filled states, over all its element's atoms, and its marks are the means around their 10% and 90% points. Its count includes its share of the bonds, so a formally empty shell has one too.", "Energies are from the Fermi level, and states are counted down to −12 eV, or −17 for Ga 4s and Ga 4p. A shell may have gaps between its marks, so its centre is a mean and needn't be a level. Weight in a distant band can pull a mark far out, and the centre too.", "Densities of states are of both spins, and are converged to about 5%, except beside narrow peaks and in dips. Those at the Fermi level are averaged over about 0.1 eV, so beside a steep edge they take in its tail.", "The rest of the states lies in shells that aren't named, such as most elements' outer s, or in no orbital, as between the atoms. Most metals' empty p shells aren't projected on, so their neighbours' counts and shares take in part of that weight.", "These states are calculated without spin–orbit coupling, which would split Ir 5d.", "The remaining notes are on the crystal's structure and ground state.", "r²SCAN puts the magnetic metals Cr, Fe and Co too low in energy beside many of their compounds, so one that has been made can seem unstable, most of all where that element is among its competing phases.", "r²SCAN can give a metal moments that are too large, or that the real one lacks, and can choose the wrong order."], "structure": {"cell": {"a": 5.943}, "sites": [["Fe", "4a", 0, 0, 0], ["Ir", "4c", 0.25, 0.25, 0.25], ["Cu", "4d", 0.75, 0.75, 0.75], ["Ga", "4b", 0.5, 0.5, 0.5]], "relaxed_in": "r²SCAN", "starting_structure": "a calculated one from the Open Quantum Materials Database"}, "values": {"filled_shells": {"Fe 3d": {"electrons_per_atom": 6.6, "centre_eV": -3.27, "lower_mark_eV": -5.2, "upper_mark_eV": -0.8}, "Ir 5d": {"electrons_per_atom": 8.2, "centre_eV": -3.24, "lower_mark_eV": -5.6, "upper_mark_eV": -1.2}, "Cu 3d": {"electrons_per_atom": 9.7, "centre_eV": -3.31, "lower_mark_eV": -4.7, "upper_mark_eV": -2.0}, "Ga 4s": {"electrons_per_atom": 1.2, "centre_eV": -7.88, "lower_mark_eV": -9.9, "upper_mark_eV": -2.9}, "Ga 4p": {"electrons_per_atom": 2.7, "centre_eV": -4.35, "lower_mark_eV": -7.2, "upper_mark_eV": -0.8}}, "states_at_the_fermi_level_per_eV_per_atom": 0.5, "mean_states_per_eV_per_atom_in_ranges_from_the_fermi_level": {"−1.5 to 0 eV": 0.59, "−0.3 to 0 eV": 0.73, "0 to 0.3 eV": 0.24, "0 to 1.5 eV": 0.57}, "shares_at_the_fermi_level_percent": {"Fe 3d": 40, "Ir 5d": 24, "Ga 4p": 16, "Cu 3d": 10, "Ga 4s": 1, "the rest": 9}, "states_at_the_fermi_level_per_eV_per_atom_of_its_element": {"Fe 3d": 0.81, "Ir 5d": 0.48, "Cu 3d": 0.19, "Ga 4s": 0.03, "Ga 4p": 0.32}}, "ground_state": {"method": "r²SCAN", "program": "our DFT code", "energy_above_hull_meV_per_atom": 77, "magnetic_order": "ferromagnetic"}, "notes_on_the_results": {"notes": ["Within 1.5 eV of the Fermi level the density of states, per eV and atom and averaged over about 0.1 eV, is highest (1.30) at the lower end of that range. Within 1.5 eV of the Fermi level it is lowest (0.17) at +0.35 eV."]}, "run_times": {"this_property": ["Our DFT code, r²SCAN single point with density of states (4 atoms, 10×10×10 k-mesh, 19×19×19 k-mesh for the density of states, spin-polarised): 52 s on 4 vCPUs (AMD EPYC)."]}}